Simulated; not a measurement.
{"formula": "Ca2PtZn4Ga3", "space_group": "P-4m2", "property": "relaxed structure and formation energy", "method": {"name": "r²SCAN", "program": "dft", "known_error": "On alloys and other crystals with few anions or none in our tests, it missed measured formation enthalpies by 0.05 eV per atom and volumes by 1.5% on average. Its competing phases and elements may have used any of our builds. Put on one zero, their energies agreed within 0.13 meV per atom in nine of ten, but about one magnetic run in fifty ended in another state."}, "notes": ["A learned potential took the relaxation's first steps, and DFT finished it. No distortion of lower symmetry was looked for, except any that an order of spins or orbitals brings, so the crystal may be unstable against one.", "The values with spin–orbit coupling rest on a further run, with no atom moved. All the others leave it out.", "The hull is built from a list of measured and predicted phases of these elements, in the same method. Most of those were relaxed by a learned potential and then loosely by DFT, which in a few left the potential's cell as it was.", "In our tests the cohesive energies of 22 transition metals missed by 0.4 eV per atom on average, and a compound carries its elements' errors in proportion.", "The states at the Fermi level are averaged over about 0.1 eV.", "A label such as Zn1 counts that element's sites, in the structure's order.", "The formation energy is relative to fcc Ca, fcc Pt, hcp Zn and α-Ga.", "Our list of phases has no other structure of this formula, so none was compared."], "values": {"formation_energy_eV_per_atom": -0.463, "energy_above_hull_meV_per_atom": 70, "cohesive_energy_eV_per_atom": 2.89, "band_gap_eV": 0.0, "states_at_fermi_level_per_eV_per_atom": 0.42, "unenhanced_sommerfeld_coefficient_mJ_per_K2_per_mol_of_atoms": 0.99, "density_g_per_cm3": 6.63, "volume_Å3_per_atom": 18.68, "magnetic_order": "none", "formation_energy_with_spin_orbit_eV_per_atom": -0.456, "band_gap_with_spin_orbit_eV": 0.0, "states_at_fermi_level_with_spin_orbit_per_eV_per_atom": 0.42, "dimensions_of_bonding": 3, "is_polar": false, "nearest_neighbours_Å": {"Zn–Ga": 2.45, "Pt–Zn": 2.53, "Ca–Zn": 3.2}, "neighbours": {"Ca": "8 Zn (4 at 3.20 and 4 at 3.41 Å), 6 Ga (4 at 3.22 and 2 at 3.35 Å) and 2 Pt at 3.35 Å", "Pt": "4 Zn at 2.53 Å, 4 Ga at 2.97 Å and 4 Ca at 3.35 Å [distorted cuboctahedron]", "Zn1 and Zn2": "4 Ga at 2.54 Å, 4 Zn at 2.97 Å and 4 Ca at 3.41 Å [distorted cuboctahedron]", "Zn3": "3 Ga (1 at 2.45 and 2 at 2.53 Å), 2 Pt at 2.53 Å and 4 Ca at 3.20 Å", "Ga1": "4 Zn at 2.53 Å, 4 Pt at 2.97 Å and 4 Ca at 3.35 Å [distorted cuboctahedron]", "Ga2": "5 Zn (1 at 2.45 and 4 at 2.54 Å) and 4 Ca at 3.22 Å"}, "lowest_mixture_of_other_formulas": [{"formula": "Ca4Zn51", "space_group": "R-3", "share_of_atoms": 0.431, "formation_energy_eV_per_atom": -0.196, "structure_is_from": "the Materials Project"}, {"formula": "CaPtGa2", "space_group": "Cmcm", "share_of_atoms": 0.251, "formation_energy_eV_per_atom": -0.853, "structure_is_by_analogy": true}, {"formula": "CaGa2", "space_group": "P6_3/mmc", "share_of_atoms": 0.206, "formation_energy_eV_per_atom": -0.601, "structure_is_from": "the Materials Project"}, {"formula": "CaPtGa", "space_group": "Pnma", "share_of_atoms": 0.112, "formation_energy_eV_per_atom": -0.989, "structure_is_from": "the Materials Project"}], "energy_above_that_mixture_meV_per_atom": 70}, "structure": {"cell": {"a": 4.195, "c": 10.613}, "sites": [["Ca", "2g", 0, 0.5, 0.2464], ["Pt", "1a", 0, 0, 0], ["Zn", "1c", 0.5, 0.5, 0.5], ["Zn", "1d", 0, 0, 0.5], ["Zn", "2g", 0, 0.5, 0.8665], ["Ga", "1b", 0.5, 0.5, 0], ["Ga", "2g", 0, 0.5, 0.6356]], "relaxed_in": "r²SCAN", "before_relaxation": {"source": "a calculated one from the Alexandria database", "space_group": "P-4m2", "cell": {"a": 4.186, "c": 10.95}, "sites": [["Ca", "2g", 0, 0.5, 0.2455], ["Pt", "1a", 0, 0, 0], ["Zn", "1c", 0.5, 0.5, 0.5], ["Zn", "1d", 0, 0, 0.5], ["Zn", "2g", 0, 0.5, 0.8625], ["Ga", "1b", 0.5, 0.5, 0], ["Ga", "2g", 0, 0.5, 0.6365]]}}, "notes_on_the_results": {"notes": ["No lower state came from starting with parallel spins."]}, "run_times": {"relaxation_and_ground_state": ["The learned potential PET-MAD, first guess at the structure, which DFT may not use (10 atoms): 17 s on 4 vCPUs (AMD EPYC).", "r²SCAN single point, 5 runs (10 atoms): from 12 s (196 k-points, light settings) to 24 s (486 k-points) on 4 vCPUs (AMD EPYC), summing to 91 s.", "r²SCAN relaxation (10 atoms, 196 k-points, 6 steps): 29 s on 4 vCPUs (AMD EPYC).", "r²SCAN relaxation (10 atoms, 486 k-points, 5 steps): 16 s on 16 vCPUs (AMD EPYC).", "r²SCAN single point with band energies (10 atoms, 256 k-points, bands at 126 k-points): 10 s on 16 vCPUs (AMD EPYC).", "r²SCAN single point with density of states (10 atoms, 147 k-points, 1,176-point k-mesh for the density of states): 26 s on 4 vCPUs (AMD EPYC).", "r²SCAN+SOC single point with density of states (10 atoms, 147 k-points, 1,176-point k-mesh for the density of states): 39 s on 16 vCPUs (AMD EPYC).", "Together these used 28 vCPU-minutes."]}}